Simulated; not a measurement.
{"step": "CH2CHCHCH2O* → CH2CHCHCHO* + H*", "face": "Ru(0001)", "about": "Part of a network of reactions for the thermal atomic layer deposition of Ru on itself. The slab was cut from the crystal at rev-vdW-DF2's lattice (a = 2.711, c = 4.276 Å), and is 6.4 Å thick, with its lowest 50% of atoms held. In rev-vdW-DF2's tests of this slab with Cl, CO and an adatom, a finer k-mesh than the energies' moved an energy of adsorption by up to 0.01 eV (0.5%), a wider cell (where the site was the same) by 0.01 eV (0.6%), and more held layers by 0.07 eV (3.3%), where the percentages are of those energies' mean size.", "method": "Plane-wave PAW DFT in our DFT code. rev-vdW-DF2 made the structures and vibrations, from starts that learned potentials proposed, and r²SCAN+rVV10, optB88-vdW and RPBE are single points on those structures. optB88-vdW is close kin to rev-vdW-DF2, so their agreement shows little, and RPBE has no dispersion, so it binds large fragments too weakly. A star marks what is adsorbed. Each fragment is alone in its cell on a clean face, where a film that grows is crowded and rough. Energies are electronic, with no zero-point energy unless they say so. The slab is Ru64, with its lowest 32 atoms held, in a cell of 1.02 nm² by 22.5 Å, with a dipole correction. Its k-mesh is 2×2 shifted for structures and 3×3 shifted for energies, which are extrapolated from a Gaussian smearing of 0.2 eV. Each energy had a search for lower electronic states. rev-vdW-DF2's also tested for a magnet, and the other methods have spin only where it found one. Wavenumbers are with the slab held still, so by the reduced mass the stretch of a bond to one of its atoms is too low, by up to about half where that atom is much the lighter. Reactants and products are each at their lowest found, and apart, from runs that aren't among those timed here. Atoms count as bonded within 1.22 times the sum of their covalent radii plus 0.1 Å, and hollows of different stacking aren't told apart.", "search": "The learned potential PET-MAD began 18 scans and 40 guesses with the bonds half made, and refined the lowest, which it also tried at 24 other places. Another learned potential climbed from 32 copies of the lowest tops. DFT tried 4 of the lowest paths, and a lower one may exist. Moves between sites and conformers are taken to be faster than the step. One calculator jumped between all these structures, which is the likely cause of any warning on its trajectory's energy.", "known_errors": ["Against 15 barriers of small molecules on Ru, Rh, Ir and NiAl, derived from measurements (three are those of functionals that match molecular beams, one of them RPBE), the mean absolute error was 0.41 eV (46% of the mean size) in rev-vdW-DF2, 0.50 (55%) in r²SCAN+rVV10, 0.35 (39%) in optB88-vdW and 0.16 (18%) in RPBE. On average rev-vdW-DF2 put the 7 from the gas 0.56 eV (77%) too low, the 5 splittings on the surface 0.29 eV (31%) too low and the 3 recombinations 0.28 eV (22%) too high. In rev-vdW-DF2, 29 differences between them of over 0.2 eV (0.87 on average) were 58% off, and 86% had the right sign. So rev-vdW-DF2 missed our pass mark (0.2 eV and 25%, with differences under 50% off and 85% right in sign). RPBE met it. Trends between faces are barely tested. No measured case had a halogen, a precursor or a large ligand, or was on Mo or a silicide.", "A random 162 steps were searched again on PET-MAD alone, about three times as hard and from another seed. In rev-vdW-DF2 its top was over 0.1 eV lower (about 14% of a typical barrier) in 24, and that much higher in 11. Only 10 of the lower ones were converged saddles that lead to the products, and those were at most 0.5 eV lower.", "As a test of the program alone, VASP made r²SCAN+rVV10 single points on the same structures for 1099 steps of smaller fragments without spin. Its barriers differed from our DFT code's by a mean 0.004 eV (0.6% of their mean size), and by at most 0.03."], "outcome": "The top is a saddle that was converged on DFT's forces, with a negative curvature along its mode. DFT relaxations from its two sides gave the structures before and after it. Those could stop at 0.05 eV/Å, so either may be a shelf and no true minimum.", "top_above_the_reactants_eV": {"rev-vdW-DF2": 0.48, "r²SCAN+rVV10": 0.48, "optB88-vdW": 0.54, "RPBE": 0.51, "range": "0.06 eV, 12% of their mean size (0.06 eV without RPBE)"}, "reaction_energy_eV": {"rev-vdW-DF2": -0.45, "r²SCAN+rVV10": -0.54, "optB88-vdW": -0.34, "RPBE": -0.4, "range": "0.20 eV, 46% of their mean size (0.20 eV without RPBE)", "signs": "agree"}, "rates": {"about": "By transition-state theory, at kT/h over the highest in free energy of the top and the two sides, with no tunnelling, diffusion or count of equivalent paths. Where two fragments meet, a constant is per site, and is to be multiplied by both coverages. The adsorbate's atoms vibrate harmonically on a rigid slab, with imaginary modes and those under 50 cm⁻¹ raised to that, which understates the entropy of what is loosely bound.", "°C": [200, 300, 400], "forward": {"rev-vdW-DF2_zero_point_change_to_the_top_eV": -0.19, "rev-vdW-DF2_prefactor_over_the_top_at_300_°C_per_s": "7.9e+12", "log10_rate_constant_per_s": {"rev-vdW-DF2": [9.7, 10.3, 10.8], "r²SCAN+rVV10": [9.7, 10.3, 10.8], "optB88-vdW": [9.1, 9.8, 10.3], "RPBE": [9.4, 10.0, 10.5], "range": [0.6, 0.5, 0.5], "range_without_RPBE": [0.6, 0.5, 0.5]}}, "backward": {"rev-vdW-DF2_zero_point_change_to_the_top_eV": -0.01, "rev-vdW-DF2_prefactor_over_the_top_at_300_°C_per_s": "4.8e+12", "log10_rate_constant_per_s": {"rev-vdW-DF2": [2.9, 4.6, 5.9], "r²SCAN+rVV10": [1.9, 3.8, 5.1], "optB88-vdW": [3.4, 5.0, 6.2], "RPBE": [3.0, 4.8, 6.0], "range": [1.5, 1.2, 1.1], "range_without_RPBE": [1.5, 1.2, 1.1]}}}, "in_rev-vdW-DF2": {"apart": {"CH2CHCHCH2O*": "C to 1 Ru (×2); C to 2 Ru; O to 2 Ru", "CH2CHCHCHO*": "C to 1 Ru (×4); O to 1 Ru", "H*": "H to 3 Ru"}, "along_the_path": {"before": {"eV_against_the_top_on_the_structures_mesh": -0.22, "parting_C8–H9_Å": 1.15, "bonded": "C to 1 Ru (×3); O to 1 Ru"}, "top": {"eV_against_the_top_on_the_structures_mesh": 0.0, "parting_C8–H9_Å": 1.6, "bonded": "C to 1 Ru (×3); H to 1 Ru; O to 1 Ru"}, "after": {"eV_against_the_top_on_the_structures_mesh": -0.87, "parting_C8–H9_Å": 3.64, "bonded": "C to 1 Ru (×4); H to 3 Ru; O to 1 Ru"}}, "at_the_top": {"bonds_to_the_slab_Å": {"C1–Ru(s)": [2.17], "C4–Ru(s)": [2.43], "C6–Ru(s)": [2.16], "H9–Ru(s)": [1.72], "O11–Ru(s)": [2.07]}, "own_bonds_Å": {"C1–C4": 1.45, "C4–C6": 1.45, "C6–C8": 1.48, "C8–O11": 1.3}, "bader_charge_e": -0.68, "bader_charges_e": {"C1": -0.14, "C4": -0.14, "C6": -0.12, "C8": 0.73, "O11": -1.07}, "work_function_eV": {"clean": 5.3, "with_it": 4.59}, "d_band_centre_of_the_bonded_atoms_when_clean_eV": -1.46, "largest_move_of_a_slab_atom_Å": 0.05, "wavenumbers_cm-1": "708i 102 117 162 251 277 341 385 401 448 489 633 657 676 831 880 900 928 964 1007 1103 1149 1215 1249 1328 1378 1415 1606 2669 2892 2986 3024 3065", "structure_Å": "C1 0.00 0.00 2.19; H2 0.15 1.01 2.60; H3 -0.85 -0.53 2.65; C4 1.20 -0.78 1.97; H5 2.17 -0.22 2.06; C6 1.29 -2.21 2.17; H7 0.43 -2.68 2.67; C8 2.59 -2.85 2.44; H9 2.50 -4.28 1.72; H10 2.64 -3.45 3.37; O11 3.70 -2.27 2.08; Ru(s) -0.24 0.17 0.04; Ru(s) 1.11 -2.21 0.02; Ru(s) 2.48 -4.53 0.02; Ru(s) 3.85 -2.19 0.02"}}, "run_times": ["a search for a fragment's poses with the learned potential PET-MAD (75 atoms): 508 s on 16 vCPUs (AMD EPYC).", "a search for a step's saddles with the learned potential PET-MAD (75 atoms): 1,073 s on 16 vCPUs (AMD EPYC).", "rev-vdW-DF2 search for a saddle and its ends in our DFT code, with the learned potential PET-MAD choosing the steps, 2 runs (75 atoms): 537 to 1,213 s each on 16 vCPUs (AMD EPYC).", "rev-vdW-DF2 relaxation of a slab in our DFT code (64 atoms): 29 s on 16 vCPUs (AMD EPYC).", "rev-vdW-DF2 single point on a slab in our DFT code, with a search for lower electronic states, 3 runs (64 to 75 atoms): 16 to 450 s each on 16 vCPUs (AMD EPYC).", "r²SCAN+rVV10 single point on a slab in our DFT code, with a search for lower electronic states, 2 runs (64 to 75 atoms): 130 to 186 s each on 16 vCPUs (AMD EPYC).", "optB88-vdW single point on a slab in our DFT code, with a search for lower electronic states, 2 runs (64 to 75 atoms): 32 to 93 s each on 16 vCPUs (AMD EPYC).", "RPBE single point on a slab in our DFT code, with a search for lower electronic states, 2 runs (64 to 75 atoms): 24 to 51 s each on 16 vCPUs (AMD EPYC).", "searches for saddles and their ends with a learned potential, and not DFT (75 atoms): 17 s on one shared H100.", "rev-vdW-DF2 force constants of an adsorbate by finite differences in our DFT code, 2 runs (75 atoms): 585 to 662 s each on 16 vCPUs (AMD EPYC)."]}